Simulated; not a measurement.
{"pair": "Zr–Sb", "atomic_numbers": [40, 51], "series": ["Short-range repulsion between Zr and another atom", "Short-range repulsion between Sb and another atom"], "about": "The energy of two neutral atoms as they're pushed together, over that of the separate atoms in the same method. It sets how an ion scatters and slows in plasma etching, sputtering and implantation. Each value is that of the lowest electronic state found with the nuclei at rest. A real collision can be too fast to stay in that state, and can eject electrons, and in a solid the neighbours change the last few eV.", "method": "All-electron calculations in PySCF, spin-unrestricted, with scalar relativity (spin-free X2C), Gaussian nuclei, density fitting and no spin–orbit coupling. The basis is Dyall's uncontracted all-electron triple-zeta one, to which we added even-tempered diffuse functions, and d and f functions in its gaps. It has no counterpoise correction. Of the functionals, r²SCAN is the main one, and only ωB97M-V has a term for dispersion.", "search": "At each distance r²SCAN searched the spins and the numbers of filled σ, π, δ and φ orbitals, in the like double-zeta basis, with real orbitals and the symmetry C2v. It moved one electron at a time, tried the neighbouring distances' configurations and orbitals, and tried opposite spins on the two atoms. The other methods ranked up to twelve of its configurations within 2 eV of its lowest, in that basis. Its own lowest few and each of theirs were then run in the triple-zeta basis, where each method gives its lowest. They all start from r²SCAN's orbitals, so they can miss a state that it puts higher or lacks, as where Hartree–Fock would part the two spins further, or slide into another of the same symmetry. No solution's stability was tested, so one may be a saddle point, and too high. For each free atom, up to eight within 2 eV were run in every method. A d-block atom was also run from every high-spin filling of its s and d orbitals, and of their hybrids. Under about 100 eV, Hartree–Fock then made a like search of its own for the pair, and gives the lower of its two results. MP2 and CCSD(T) weren't run on that search's states.", "correlated_methods": "CCSD(T) is unrestricted MP2 in the triple-zeta basis, plus the difference between CCSD(T) and MP2 in the double-zeta one, without its highest empty orbitals. For the pair it's the lowest over the configurations that are lowest in r²SCAN, ωB97M-V or MP2. A run with an amplitude over 0.6 has broken down, and isn't counted, for the pair or for an atom. CCSD(T) also needs the same Hartree–Fock determinant in both bases. So under 100 eV it isn't given where a jump in the difference between their MP2 correlation energies suggests otherwise, as at about 0.2% of points. MP2 and CCSD(T) correlate the outer 27 of the 91 electrons, and are given only at distances where a gap still lies between those and the rest. In MP2 tests of four heavy pairs that freeze shallow shells, that raised the repulsion by up to 4% at 20 to 110 eV, and by up to 16% at a few eV.", "formulas": "ZBL, Kr–C and Molière aren't calculations of this pair. They're the general screened Coulomb formulas that simulators of sputtering and implantation use, with the last two on Firsov's screening length, as in SDTrimSP's manual (Mutzke et al., report IPP 2019-02).", "numerical_checks": "A sample of 89 pairs was searched again, about twice as widely. Atoms with open d shells are the hardest to search, and there is one such atom in 39 of those pairs, and two in 14. Of the sample's 1845 distances, the second search was over 0.05 eV lower at 5 (at worst by 0.08 eV, for Mg–La at 2.2 Å, or 4% of its energy of 2.11 eV), and the first at 4 (at worst by 0.12 eV, for Br–Zr at 2 Å, or 7.1% of its energy of -1.67 eV). At 24 test geometries of 12 pairs, a much finer grid, exact integrals on the same density, and dropping fewer nearly dependent functions each moved r²SCAN's repulsion by at most 0.004 eV, and at most 0.7%.", "lab_check": "This sort of pair hasn't been checked against measurements, which we have only for pairs of noble gases. Pairs of noble gases missed our check against 26 curves of 14 pairs, which were fitted to the scattering of fast beams between 1954 and 1974, and mostly come from one review (Leonas, Sov. Phys. Usp. 15, 266 (1973)). At the middles of those curves, from 0.4 to 78 eV, r²SCAN's closest approach is off by a mean 5.4% (the mark was 5%, the signed mean is +3.7% and the worst 13%), CCSD(T)'s by 5.4% and the ZBL formula's by 9.7%. In its changes between pairs, of a mean 0.61 Å, r²SCAN is off by 21% (the mark was a third), with the right sign in 219 of the 222 over 0.1 Å.", "doubts": ["CCSD(T) puts the free Zr atom's configuration that is lowest in r²SCAN 0.7 eV over another. So the two methods' curves end in unlike atoms, and r²SCAN's last few eV are less sure, as are the formulas' errors against them.", "Some of these results are doubtful; see the notes after them."], "free_atoms_in_r²SCAN": {"Zr": {"spin": 4, "highest_filled_level_eV": -3.19, "spin_in_other_methods": {"LDA": 2, "ωB97M-V": 2, "Hartree–Fock": 2, "MP2": 2, "CCSD(T)": 2}}, "Sb": {"spin": 3, "highest_filled_level_eV": -5.83}}, "energies_eV": [{"distance_Å": 0.35, "r²SCAN": 8122.0, "LDA": 8096.5, "PBE0": 8117.4, "ωB97M-V": 8122.7, "Hartree–Fock": 8144.1, "ZBL": 8133.9, "Kr–C": 7647.4, "Molière": 8550.4}, {"distance_Å": 0.4, "r²SCAN": 5575.9, "LDA": 5555.0, "PBE0": 5571.6, "ωB97M-V": 5575.7, "Hartree–Fock": 5591.4, "MP2": 5583.1, "CCSD(T)": 5585.0, "ZBL": 5627.2, "Kr–C": 5265.1, "Molière": 6153.1}, {"distance_Å": 0.45, "r²SCAN": 3976.2, "LDA": 3958.4, "PBE0": 3972.9, "ωB97M-V": 3976.2, "Hartree–Fock": 3990.9, "MP2": 3983.0, "CCSD(T)": 3984.4, "ZBL": 4002.3, "Kr–C": 3720.7, "Molière": 4524.8}, {"distance_Å": 0.5, "r²SCAN": 2942.2, "LDA": 2928.3, "PBE0": 2940.0, "ωB97M-V": 2943.1, "Hartree–Fock": 2954.7, "MP2": 2948.5, "CCSD(T)": 2949.5, "ZBL": 2911.2, "Kr–C": 2686.9, "Molière": 3380.8}, {"distance_Å": 0.6, "r²SCAN": 1704.1, "LDA": 1692.6, "PBE0": 1702.3, "ωB97M-V": 1704.7, "Hartree–Fock": 1716.4, "MP2": 1707.5, "CCSD(T)": 1709.2, "ZBL": 1623.2, "Kr–C": 1475.7, "Molière": 1951.9}, {"distance_Å": 0.7, "r²SCAN": 1007.6, "LDA": 998.5, "PBE0": 1006.0, "ωB97M-V": 1008.1, "Hartree–Fock": 1017.7, "MP2": 1009.5, "CCSD(T)": 1011.2, "ZBL": 953.9, "Kr–C": 854.6, "Molière": 1162.7}, {"distance_Å": 0.8, "r²SCAN": 601.3, "LDA": 594.3, "PBE0": 600.0, "ωB97M-V": 601.7, "Hartree–Fock": 608.9, "MP2": 601.9, "CCSD(T)": 603.4, "ZBL": 582.9, "Kr–C": 514.4, "Molière": 707.7}, {"distance_Å": 0.9, "r²SCAN": 374.5, "LDA": 369.0, "PBE0": 373.6, "ωB97M-V": 374.8, "Hartree–Fock": 380.8, "MP2": 374.5, "CCSD(T)": 376.0, "ZBL": 367.3, "Kr–C": 318.6, "Molière": 437.7}, {"distance_Å": 1.0, "r²SCAN": 243.8, "LDA": 239.1, "PBE0": 243.0, "ωB97M-V": 243.9, "Hartree–Fock": 249.4, "MP2": 243.5, "CCSD(T)": 244.9, "ZBL": 237.5, "Kr–C": 201.5, "Molière": 274.2}, {"distance_Å": 1.1, "r²SCAN": 163.4, "LDA": 159.1, "PBE0": 162.6, "ωB97M-V": 163.4, "Hartree–Fock": 168.8, "MP2": 162.9, "CCSD(T)": 164.3, "ZBL": 157.0, "Kr–C": 129.5, "Molière": 173.5}, {"distance_Å": 1.2, "r²SCAN": 110.9, "LDA": 107.0, "PBE0": 110.3, "ωB97M-V": 110.9, "Hartree–Fock": 115.7, "MP2": 110.4, "CCSD(T)": 111.8, "ZBL": 105.9, "Kr–C": 84.21, "Molière": 110.7}, {"distance_Å": 1.3, "r²SCAN": 74.88, "LDA": 71.51, "PBE0": 74.43, "ωB97M-V": 75.3, "Hartree–Fock": 79.62, "MP2": 74.47, "CCSD(T)": 75.75, "ZBL": 72.67, "Kr–C": 55.29, "Molière": 71.1}, {"distance_Å": 1.4, "r²SCAN": 50.45, "LDA": 47.47, "PBE0": 50.1, "ωB97M-V": 50.87, "Hartree–Fock": 54.95, "MP2": 50.07, "CCSD(T)": 51.26, "ZBL": 50.72, "Kr–C": 36.58, "Molière": 45.95}, {"distance_Å": 1.5, "r²SCAN": 33.96, "LDA": 31.32, "PBE0": 33.7, "ωB97M-V": 34.37, "Hartree–Fock": 38.19, "MP2": 33.6, "CCSD(T)": 34.7, "ZBL": 35.93, "Kr–C": 24.36, "Molière": 29.85}, {"distance_Å": 1.6, "r²SCAN": 22.85, "LDA": 20.52, "PBE0": 22.67, "ωB97M-V": 23.3, "Hartree–Fock": 26.57, "MP2": 22.58, "CCSD(T)": 23.56, "ZBL": 25.81, "Kr–C": 16.3, "Molière": 19.47}, {"distance_Å": 1.8, "r²SCAN": 8.908, "LDA": 6.902, "PBE0": 8.792, "ωB97M-V": 9.304, "Hartree–Fock": 12.25, "MP2": 8.855, "CCSD(T)": 9.405, "ZBL": 13.79, "Kr–C": 7.39, "Molière": 8.385}, {"distance_Å": 2.0, "r²SCAN": 2.18, "LDA": -0.023, "PBE0": 1.854, "ωB97M-V": 2.247, "Hartree–Fock": 5.299, "MP2": 1.804, "CCSD(T)": 2.209, "ZBL": 7.667, "Kr–C": 3.396, "Molière": 3.655}, {"distance_Å": 2.2, "r²SCAN": -1.126, "LDA": -3.131, "PBE0": -1.38, "ωB97M-V": -0.927, "Hartree–Fock": 2.028, "MP2": -1.14, "CCSD(T)": -0.995, "ZBL": 4.394, "Kr–C": 1.577, "Molière": 1.61}, {"distance_Å": 2.4, "r²SCAN": -2.304, "LDA": -4.169, "PBE0": -2.476, "ωB97M-V": -1.96, "Hartree–Fock": 0.508, "MP2": -2.144, "CCSD(T)": -2.335, "ZBL": 2.577, "Kr–C": 0.738, "Molière": 0.715}], "closest_approach": {"about": "The turning point of a head-on collision with that energy in the centre-of-mass frame, by interpolating each method's energies.", "values": [{"energy_eV": 1, "distance_Å": {"r²SCAN": 2.054, "LDA": 1.958, "PBE0": 2.039, "ωB97M-V": 2.058, "Hartree–Fock": 2.311, "MP2": 2.039, "CCSD(T)": 2.058, "ZBL": 2.771, "Kr–C": 2.32, "Molière": 2.317}, "formulas'_errors_in_%_of_r²SCAN's_distance": {"ZBL": 34.9, "Kr–C": 12.9, "Molière": 12.8}, "of_the_methods_but_Hartree–Fock": {"spread_in_%_of_r²SCAN's_distance": 4.9, "against_ZBL": "all stop the atoms closer together"}}, {"energy_eV": 3, "distance_Å": {"r²SCAN": 1.966, "LDA": 1.894, "PBE0": 1.954, "ωB97M-V": 1.969, "Hartree–Fock": 2.125, "MP2": 1.951, "CCSD(T)": 1.968, "ZBL": 2.342, "Kr–C": 2.032, "Molière": 2.048}, "formulas'_errors_in_%_of_r²SCAN's_distance": {"ZBL": 19.1, "Kr–C": 3.3, "Molière": 4.1}, "of_the_methods_but_Hartree–Fock": {"spread_in_%_of_r²SCAN's_distance": 3.8, "against_ZBL": "all stop the atoms closer together"}}, {"energy_eV": 10, "distance_Å": {"r²SCAN": 1.778, "LDA": 1.741, "PBE0": 1.776, "ωB97M-V": 1.786, "Hartree–Fock": 1.85, "MP2": 1.777, "CCSD(T)": 1.788, "ZBL": 1.908, "Kr–C": 1.723, "Molière": 1.758}, "formulas'_errors_in_%_of_r²SCAN's_distance": {"ZBL": 7.3, "Kr–C": -3.1, "Molière": -1.1}, "of_the_methods_but_Hartree–Fock": {"spread_in_%_of_r²SCAN's_distance": 2.7, "against_ZBL": "all stop the atoms closer together"}}, {"energy_eV": 30, "distance_Å": {"r²SCAN": 1.532, "LDA": 1.51, "PBE0": 1.53, "ωB97M-V": 1.535, "Hartree–Fock": 1.567, "MP2": 1.529, "CCSD(T)": 1.538, "ZBL": 1.554, "Kr–C": 1.449, "Molière": 1.499}, "formulas'_errors_in_%_of_r²SCAN's_distance": {"ZBL": 1.5, "Kr–C": -5.4, "Molière": -2.2}, "of_the_methods_but_Hartree–Fock": {"spread_in_%_of_r²SCAN's_distance": 1.8, "against_ZBL": "all stop the atoms closer together"}}, {"energy_eV": 100, "distance_Å": {"r²SCAN": 1.226, "LDA": 1.217, "PBE0": 1.225, "ωB97M-V": 1.227, "Hartree–Fock": 1.239, "MP2": 1.225, "CCSD(T)": 1.229, "ZBL": 1.215, "Kr–C": 1.16, "Molière": 1.223}, "formulas'_errors_in_%_of_r²SCAN's_distance": {"ZBL": -0.9, "Kr–C": -5.4, "Molière": -0.3}, "of_the_methods_but_Hartree–Fock": {"spread_in_%_of_r²SCAN's_distance": 1.0, "against_ZBL": "all stop the atoms farther apart"}}, {"energy_eV": 300, "distance_Å": {"r²SCAN": 0.951, "LDA": 0.947, "PBE0": 0.95, "ωB97M-V": 0.951, "Hartree–Fock": 0.955, "MP2": 0.95, "CCSD(T)": 0.952, "ZBL": 0.946, "Kr–C": 0.913, "Molière": 0.981}, "formulas'_errors_in_%_of_r²SCAN's_distance": {"ZBL": -0.5, "Kr–C": -4.0, "Molière": 3.1}, "of_the_methods_but_Hartree–Fock": {"spread_in_%_of_r²SCAN's_distance": 0.5, "against_ZBL": "all stop the atoms farther apart"}}, {"energy_eV": 1000, "distance_Å": {"r²SCAN": 0.701, "LDA": 0.7, "PBE0": 0.701, "ωB97M-V": 0.702, "Hartree–Fock": 0.703, "MP2": 0.702, "CCSD(T)": 0.702, "ZBL": 0.691, "Kr–C": 0.67, "Molière": 0.73}, "formulas'_errors_in_%_of_r²SCAN's_distance": {"ZBL": -1.5, "Kr–C": -4.4, "Molière": 4.1}, "of_the_methods_but_Hartree–Fock": {"spread_in_%_of_r²SCAN's_distance": 0.3, "against_ZBL": "all stop the atoms farther apart"}}, {"energy_eV": 3000, "distance_Å": {"r²SCAN": 0.4967, "LDA": 0.4959, "PBE0": 0.4965, "ωB97M-V": 0.4967, "Hartree–Fock": 0.4974, "MP2": 0.497, "CCSD(T)": 0.4971, "ZBL": 0.4951, "Kr–C": 0.4827, "Molière": 0.521}, "formulas'_errors_in_%_of_r²SCAN's_distance": {"ZBL": -0.3, "Kr–C": -2.8, "Molière": 4.9}, "of_the_methods_but_Hartree–Fock": {"spread_in_%_of_r²SCAN's_distance": 0.2, "against_ZBL": "all stop the atoms farther apart"}}]}, "momentum_transfer_cross_section": {"about": "The classical scattering integral of 1 − cos θ over the impact area, at that energy in the centre-of-mass frame, by our own quadrature. A calculated curve counts only where it's positive, so the pair's attraction is left out. The nuclear stopping is the energy that the moving atom loses to one at rest, integrated over the impact area, and so is that area times half its loss in a head-on collision. It's for the elements' mean masses, and leaves out electronic stopping.", "values": [{"energy_eV": 100, "area_Å²": {"r²SCAN": 5.49, "LDA": 5.4, "PBE0": 5.48, "ωB97M-V": 5.51, "MP2": 5.48, "CCSD(T)": 5.52, "ZBL": 5.37, "Kr–C": 4.84, "Molière": 5.3}, "formulas'_errors_in_%_of_r²SCAN's_area": {"ZBL": -2.2, "Kr–C": -11.9, "Molière": -3.4}, "nuclear_stopping": {"Zr on Sb": {"energy_in_the_laboratory_eV": 175, "eV_Å²": {"r²SCAN": 470.0, "ZBL": 460.0}}, "Sb on Zr": {"energy_in_the_laboratory_eV": 233, "eV_Å²": {"r²SCAN": 628.0, "ZBL": 614.0}}}}, {"energy_eV": 300, "area_Å²": {"r²SCAN": 3.41, "LDA": 3.38, "PBE0": 3.4, "ωB97M-V": 3.41, "MP2": 3.41, "CCSD(T)": 3.42, "ZBL": 3.32, "Kr–C": 3.08, "Molière": 3.51}, "formulas'_errors_in_%_of_r²SCAN's_area": {"ZBL": -2.5, "Kr–C": -9.5, "Molière": 2.9}, "nuclear_stopping": {"Zr on Sb": {"energy_in_the_laboratory_eV": 525, "eV_Å²": {"r²SCAN": 876.0, "ZBL": 854.0}}, "Sb on Zr": {"energy_in_the_laboratory_eV": 700, "eV_Å²": {"r²SCAN": 1170.0, "ZBL": 1140.0}}}}, {"energy_eV": 1000, "area_Å²": {"r²SCAN": 1.87, "LDA": 1.87, "PBE0": 1.87, "ωB97M-V": 1.87, "MP2": 1.88, "CCSD(T)": 1.88, "ZBL": 1.83, "Kr–C": 1.73, "Molière": 2.03}, "formulas'_errors_in_%_of_r²SCAN's_area": {"ZBL": -2.2, "Kr–C": -8.0, "Molière": 8.4}, "nuclear_stopping": {"Zr on Sb": {"energy_in_the_laboratory_eV": 1749, "eV_Å²": {"r²SCAN": 1610.0, "ZBL": 1570.0}}, "Sb on Zr": {"energy_in_the_laboratory_eV": 2335, "eV_Å²": {"r²SCAN": 2140.0, "ZBL": 2100.0}}}}, {"energy_eV": 3000, "area_Å²": {"r²SCAN": 1.01, "LDA": 1.0, "PBE0": 1.0, "ωB97M-V": 1.01, "MP2": 1.01, "CCSD(T)": 1.01, "ZBL": 0.981, "Kr–C": 0.93, "Molière": 1.1}, "formulas'_errors_in_%_of_r²SCAN's_area": {"ZBL": -2.4, "Kr–C": -7.5, "Molière": 9.4}, "nuclear_stopping": {"Zr on Sb": {"energy_in_the_laboratory_eV": 5248, "eV_Å²": {"r²SCAN": 2580.0, "ZBL": 2520.0}}, "Sb on Zr": {"energy_in_the_laboratory_eV": 7004, "eV_Å²": {"r²SCAN": 3450.0, "ZBL": 3370.0}}}}]}, "electronic_states": {"about": "In r²SCAN. The screening is the energy as a share of the bare nuclei's repulsion. The spin is the excess of electrons with one spin over those with the other, or 2S. Where S² is well over S(S + 1), the determinant mixes several spin states, and its spin needn't be the true ground state's. Other methods' spins are given where their lowest configuration's differs. A dipole is positive if the second atom's end is. The next configuration's energy is over the lowest's, and is given only where one that was run lies within 1 eV. It has to differ in its numbers of σ, π, δ or φ electrons, or of doubly filled orbitals.", "values": [{"distance_Å": 0.35, "screening": 0.0968, "electrons": "34 σ, 38 π, 15 δ, 4 φ", "spin": 3, "S²": 3.76, "highest_filled_level_eV": -4.66, "dipole_D": -3.03, "spin_in_other_methods": {"LDA": 1, "PBE0": 1, "ωB97M-V": 1}, "next_configuration_eV": 0.01, "starts_tried": 19}, {"distance_Å": 0.4, "screening": 0.0759, "electrons": "36 σ, 36 π, 15 δ, 4 φ", "spin": 1, "S²": 0.75, "highest_filled_level_eV": -3.71, "dipole_D": 0.83, "spin_in_other_methods": {"Hartree–Fock": 3}, "next_configuration_eV": 0.11, "starts_tried": 23}, {"distance_Å": 0.45, "screening": 0.0609, "electrons": "36 σ, 36 π, 15 δ, 4 φ", "spin": 1, "S²": 0.77, "highest_filled_level_eV": -3.3, "dipole_D": -0.96, "spin_in_other_methods": {"Hartree–Fock": 3}, "next_configuration_eV": 0.02, "starts_tried": 25}, {"distance_Å": 0.5, "screening": 0.0501, "electrons": "36 σ, 38 π, 14 δ, 3 φ", "spin": 5, "S²": 8.77, "highest_filled_level_eV": -4.05, "dipole_D": -3.78, "next_configuration_eV": 0.73, "starts_tried": 23}, {"distance_Å": 0.6, "screening": 0.0348, "electrons": "36 σ, 39 π, 16 δ", "spin": 1, "S²": 0.78, "highest_filled_level_eV": -4.06, "dipole_D": -4.09, "next_configuration_eV": 0.19, "starts_tried": 22}, {"distance_Å": 0.7, "screening": 0.024, "electrons": "36 σ, 40 π, 15 δ", "spin": 1, "S²": 0.75, "highest_filled_level_eV": -4.39, "dipole_D": -4.42, "next_configuration_eV": 0.52, "starts_tried": 19}, {"distance_Å": 0.8, "screening": 0.0164, "electrons": "36 σ, 40 π, 15 δ", "spin": 1, "S²": 0.75, "highest_filled_level_eV": -4.24, "dipole_D": -4.4, "next_configuration_eV": 0.89, "starts_tried": 14}, {"distance_Å": 0.9, "screening": 0.0115, "electrons": "36 σ, 40 π, 15 δ", "spin": 1, "S²": 0.75, "highest_filled_level_eV": -4.27, "dipole_D": -4.77, "starts_tried": 14}, {"distance_Å": 1.0, "screening": 0.0083, "electrons": "36 σ, 40 π, 15 δ", "spin": 1, "S²": 0.75, "highest_filled_level_eV": -4.07, "dipole_D": -5.0, "starts_tried": 17}, {"distance_Å": 1.1, "screening": 0.00612, "electrons": "36 σ, 40 π, 15 δ", "spin": 1, "S²": 0.75, "highest_filled_level_eV": -3.61, "dipole_D": -4.84, "next_configuration_eV": 0.76, "starts_tried": 17}, {"distance_Å": 1.2, "screening": 0.00453, "electrons": "36 σ, 40 π, 15 δ", "spin": 1, "S²": 1.26, "highest_filled_level_eV": -3.69, "dipole_D": -3.55, "spin_in_other_methods": {"Hartree–Fock": 3}, "next_configuration_eV": 0.0, "starts_tried": 37}, {"distance_Å": 1.3, "screening": 0.00331, "electrons": "37 σ, 40 π, 14 δ", "spin": 3, "S²": 3.76, "highest_filled_level_eV": -4.07, "dipole_D": -1.69, "next_configuration_eV": 0.9, "starts_tried": 35}, {"distance_Å": 1.4, "screening": 0.0024, "electrons": "37 σ, 40 π, 14 δ", "spin": 3, "S²": 3.77, "highest_filled_level_eV": -4.1, "dipole_D": -1.85, "starts_tried": 32}, {"distance_Å": 1.5, "screening": 0.00173, "electrons": "37 σ, 40 π, 14 δ", "spin": 3, "S²": 3.77, "highest_filled_level_eV": -3.62, "dipole_D": -1.78, "next_configuration_eV": 0.78, "starts_tried": 47}, {"distance_Å": 1.6, "screening": 0.00124, "electrons": "38 σ, 40 π, 13 δ", "spin": 3, "S²": 3.76, "highest_filled_level_eV": -3.58, "dipole_D": -0.67, "next_configuration_eV": 0.05, "starts_tried": 42}, {"distance_Å": 1.8, "screening": 0.000546, "electrons": "38 σ, 40 π, 13 δ", "spin": 3, "S²": 3.77, "highest_filled_level_eV": -3.86, "dipole_D": -2.11, "spin_in_other_methods": {"LDA": 1, "ωB97M-V": 1, "MP2": 1, "CCSD(T)": 1}, "next_configuration_eV": 0.2, "starts_tried": 46}, {"distance_Å": 2.0, "screening": 0.000148, "electrons": "39 σ, 40 π, 12 δ", "spin": 1, "S²": 0.76, "highest_filled_level_eV": -4.29, "dipole_D": -3.52, "spin_in_other_methods": {"Hartree–Fock": 3}, "next_configuration_eV": 0.15, "starts_tried": 38}, {"distance_Å": 2.2, "screening": -8.43e-05, "electrons": "39 σ, 40 π, 12 δ", "spin": 1, "S²": 0.76, "highest_filled_level_eV": -4.46, "dipole_D": -4.47, "spin_in_other_methods": {"Hartree–Fock": 3}, "next_configuration_eV": 0.28, "starts_tried": 37}, {"distance_Å": 2.4, "screening": -0.000188, "electrons": "39 σ, 40 π, 12 δ", "spin": 1, "S²": 0.77, "highest_filled_level_eV": -4.46, "dipole_D": -5.13, "spin_in_other_methods": {"Hartree–Fock": 3}, "next_configuration_eV": 0.17, "starts_tried": 36}]}, "convergence_with_the_basis": [{"distance_Å": 0.5, "r²SCAN_eV": {"double_zeta": 2966.9, "triple_zeta": 2942.2, "quadruple_zeta": 2929.9}, "triple_over_quadruple_in_%": 0.4}, {"distance_Å": 1.0, "r²SCAN_eV": {"double_zeta": 246.2, "triple_zeta": 243.8, "quadruple_zeta": 242.7}, "triple_over_quadruple_in_%": 0.4}, {"distance_Å": 1.5, "r²SCAN_eV": {"double_zeta": 34.17, "triple_zeta": 33.96, "quadruple_zeta": 33.72}, "triple_over_quadruple_in_%": 0.7}, {"distance_Å": 2.0, "r²SCAN_eV": {"double_zeta": 2.134, "triple_zeta": 2.18, "quadruple_zeta": 2.16}, "triple_over_quadruple_in_%": 0.9}], "against_VASP": {"about": "How close VASP's PAW files can come. These are other runs than those above: r²SCAN without spin and with Fermi smearing of 0.3 eV, for the pair and its atoms, so that both codes treat spin and occupations alike. The values are free energies. VASP had its PBE-made files, a cubic box of 11 Å and the stated cutoff. Its error is against PySCF with all electrons, and includes those of its frozen cores, its overlapping spheres, its cutoff and its box, and that of PySCF's basis. The box's reached 3.5% in tests with Cs, at 3 eV. VASP's error is given as a percentage only where the all-electron repulsion is over 3 eV. A null is a run that didn't converge or finish, as VASP's may not where its spheres overlap far.", "values": [{"distance_Å": 1.0, "all_electrons_eV": 242.3, "VASP_eV": {"Zr_sv and Sb at 400 eV": 128.7, "Zr_sv_GW and Sb_sv_GW at 900 eV": 266.9}, "error_in_%": {"Zr_sv and Sb at 400 eV": -46.9, "Zr_sv_GW and Sb_sv_GW at 900 eV": 10.2}}, {"distance_Å": 1.1, "all_electrons_eV": 161.9, "VASP_eV": {"Zr_sv and Sb at 400 eV": 98.64, "Zr_sv_GW and Sb_sv_GW at 900 eV": 171.8}, "error_in_%": {"Zr_sv and Sb at 400 eV": -39.1, "Zr_sv_GW and Sb_sv_GW at 900 eV": 6.1}}, {"distance_Å": 1.2, "all_electrons_eV": 109.4, "VASP_eV": {"Zr_sv and Sb at 400 eV": 79.29, "Zr_sv_GW and Sb_sv_GW at 900 eV": 112.7}, "error_in_%": {"Zr_sv and Sb at 400 eV": -27.5, "Zr_sv_GW and Sb_sv_GW at 900 eV": 3.0}}, {"distance_Å": 1.3, "all_electrons_eV": 73.96, "VASP_eV": {"Zr_sv and Sb at 400 eV": 63.47, "Zr_sv_GW and Sb_sv_GW at 900 eV": 74.94}, "error_in_%": {"Zr_sv and Sb at 400 eV": -14.2, "Zr_sv_GW and Sb_sv_GW at 900 eV": 1.3}}, {"distance_Å": 1.4, "all_electrons_eV": 49.74, "VASP_eV": {"Zr_sv and Sb at 400 eV": 47.94, "Zr_sv_GW and Sb_sv_GW at 900 eV": 49.92}, "error_in_%": {"Zr_sv and Sb at 400 eV": -3.6, "Zr_sv_GW and Sb_sv_GW at 900 eV": 0.4}}, {"distance_Å": 1.5, "all_electrons_eV": 33.14, "VASP_eV": {"Zr_sv and Sb at 400 eV": 33.76, "Zr_sv_GW and Sb_sv_GW at 900 eV": 33.07}, "error_in_%": {"Zr_sv and Sb at 400 eV": 1.9, "Zr_sv_GW and Sb_sv_GW at 900 eV": -0.2}}, {"distance_Å": 1.6, "all_electrons_eV": 21.72, "VASP_eV": {"Zr_sv and Sb at 400 eV": 22.43, "Zr_sv_GW and Sb_sv_GW at 900 eV": 21.6}, "error_in_%": {"Zr_sv and Sb at 400 eV": 3.3, "Zr_sv_GW and Sb_sv_GW at 900 eV": -0.6}}, {"distance_Å": 1.8, "all_electrons_eV": 7.736, "VASP_eV": {"Zr_sv and Sb at 400 eV": 7.973, "Zr_sv_GW and Sb_sv_GW at 900 eV": 7.659}, "error_in_%": {"Zr_sv and Sb at 400 eV": 3.1, "Zr_sv_GW and Sb_sv_GW at 900 eV": -1.0}}, {"distance_Å": 2.0, "all_electrons_eV": 0.605, "VASP_eV": {"Zr_sv and Sb at 400 eV": 0.643, "Zr_sv_GW and Sb_sv_GW at 900 eV": 0.575}}, {"distance_Å": 2.2, "all_electrons_eV": -2.665, "VASP_eV": {"Zr_sv and Sb at 400 eV": -2.663, "Zr_sv_GW and Sb_sv_GW at 900 eV": -2.669}}, {"distance_Å": 2.4, "all_electrons_eV": -3.859, "VASP_eV": {"Zr_sv and Sb at 400 eV": -3.85, "Zr_sv_GW and Sb_sv_GW at 900 eV": -3.851}}]}, "notes_on_the_results": {"doubts": ["At 1.8 Å a coupled-cluster amplitude is over 0.25, so one determinant describes the pair poorly, and MP2 and CCSD(T) are less sure there."]}, "run_times": ["a free atom's levels in PySCF, in r²SCAN and then Hartree–Fock, to choose its frozen core, 2 runs (1 atoms): 7 to 17 s each on 16 vCPUs (AMD EPYC).", "all-electron runs of a free atom in PySCF: a search of its configurations in r²SCAN, and then LDA, PBE0, ωB97M-V, Hartree–Fock, MP2 and CCSD(T), 2 runs (1 atoms): 137 to 171 s each on 16 vCPUs (AMD EPYC, Intel Xeon).", "all-electron runs of the pair at each distance in PySCF: a search of its configurations in r²SCAN, and then LDA, PBE0, ωB97M-V, Hartree–Fock, MP2 and CCSD(T) (2 atoms): 7,551 s on 32 vCPUs (AMD EPYC).", "a search of the pair's configurations, in all-electron Hartree–Fock in PySCF (2 atoms): 4,485 s on 16 vCPUs (AMD EPYC).", "all-electron runs of a free atom in PySCF, from each high-spin filling of its s and d orbitals: r²SCAN, LDA, PBE0, ωB97M-V, Hartree–Fock, MP2 and CCSD(T) (1 atoms): 260 s on 16 vCPUs (AMD EPYC).", "all-electron r²SCAN single points without spin in PySCF, of the pair and its atoms (2 atoms): 218 s on 16 vCPUs (Intel Xeon)."]}